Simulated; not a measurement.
{"material": "amorphous Ge₃₂Sb₂₀Se₂₈S₂₀", "family": "selector and phase-change alloys", "design": {"base": "Ge", "second": "Sb", "second_percent": 20, "third": "Se", "third_percent": 28, "fourth": "S", "fourth_percent": 20}, "nominal_atomic_percent": {"Ge": 32.0, "S": 20.0, "Sb": 20.0, "Se": 28.0}, "method": "One cell of this glass, which learned potentials quenched from the melt and DFT then relaxed. One cell's values scatter about the glass's. The melts were cooled under a load, which was chosen to bring six trial glasses near their measured densities. So fast a quench leaves more disorder than a real glass has, and the composition may really crystallise or unmix. VASP then calculated the cells in r²SCAN+rVV10 at one k-point, without spin. A cell counts as relaxed if no force is over 0.15 eV/Å. A learned potential proposes how the ions follow a strain or a field, and directions in which it slides are pinned. That can leave one cell's modulus a fifth too high. The moduli are Voigt's averages, an upper bound. Neighbours are counted within 0.4 Å of the sum of their covalent radii but not across four-membered rings, and their means are over the atoms. The mean bond length averages each kind of bond's median. The formation energy is from the elements' crystals and molecules, whose runs had their own cutoff and k-meshes, with no correction. The electrons' responses are plain r²SCAN's. The spectrum is of independent electrons on a finer mesh, with the empty bands raised by HSE06's shift. Tauc's line is fitted where α is 100,000 to 400,000 per cm. The index is at 1550 nm, from that spectrum alone. The index leaves out the defects' absorption, below the Tauc gap or under 0.25 eV in r²SCAN. A nearly gapless cell's index can be a fifth from the others'.", "check_against_measurements": {"summary": "Against measurements on chalcogenide films and glasses, this method's mean error, and its root-mean-square error in a change, were: density 3% low and 4% (32 cases, and 1 with no value); Young's modulus 14% low and 20% (32 cases); index 7% high and 11% (18 cases); dielectric constant κ 4% high and 24% (8 cases, and 2 with no value); Tauc gap 22% low and 29% (27 cases). Over amorphous materials of all sorts, they were 1% high and 2% for 50 bond lengths, and 1% high and 13% for 53 coordination numbers. Between like materials the Tauc gap did no better than predicting no change. There were too few cases to judge dielectric constant κ. No formation energy or thermal conductivity was compared.", "properties": {"density": {"bar": "met", "least_change_taken_as_resolved": "10%"}, "Young's modulus": {"bar": "missed, with an error in a change of 20%, against a bar of 13% and 44% for predicting no change", "least_change_taken_as_resolved": "22%"}, "refractive index": {"bar": "missed, with an error in a change of 11%, against a bar of 3.5% and 22% for predicting no change", "least_change_taken_as_resolved": "13%"}, "mean bond length": {"bar": "missed, with an error in a change of 2.7% among films, against a bar of 2% and 22% for predicting no change", "least_change_taken_as_resolved": "4%"}, "mean coordination number": {"bar": "missed, with an error in a change of 13% (15% among films), against a bar of 10% and 69% for predicting no change", "least_change_taken_as_resolved": "17%"}}, "failed": {"Tauc gap, between like materials": "an error in a change of 29%, against a bar of 9% and 24% for predicting no change"}}, "atoms_in_the_cell": {"Ge": 32, "S": 20, "Sb": 20, "Se": 28}, "density_g_per_cm3": 4.654, "youngs_modulus_gpa": 25.562, "mean_coordination": 2.84, "mean_bond_length_angstrom": 2.499, "formation_energy_ev_per_atom": -0.124, "bulk_modulus_gpa": 20.441, "shear_modulus_gpa": 9.895, "failures": [], "structure_from_the_learned_potential": {"cubic_cell_side_angstrom": 13.939, "positions_angstrom": {"Ge": [[8.334, 0.516, 6.962], [5.745, 5.455, 5.116], [10.299, 10.589, 12.102], [1.104, 5.155, 9.219], [1.879, 2.804, 9.61], [10.712, 8.323, 1.034], [5.575, 7.029, 8.254], [5.402, 12.415, 8.453], [4.847, 11.951, 3.084], [13.282, 4.481, 3.694], [10.651, 3.942, 0.396], [6.052, 11.872, 12.04], [11.892, 10.369, 0.123], [13.824, 2.54, 7.786], [12.607, 5.068, 9.49], [0.469, 8.39, 7.866], [13.054, 12.988, 4.93], [12.721, 13.867, 1.562], [3.755, 10.689, 9.033], [4.563, 3.93, 0.286], [10.884, 9.992, 9.702], [0.603, 8.81, 2.01], [9.687, 6.237, 0.078], [1.564, 1.765, 2.801], [7.215, 10.733, 13.91], [6.997, 4.066, 0.974], [5.004, 2.497, 3.38], [6.456, 13.771, 5.504], [9.892, 12.587, 7.193], [3.651, 0.006, 11.058], [11.618, 4.771, 11.782], [11.812, 13.377, 8.532]], "S": [[9.784, 1.947, 5.952], [0.848, 10.298, 3.649], [5.697, 9.928, 3.563], [0.966, 13.817, 1.406], [11.775, 1.126, 13.902], [4.845, 7.264, 6.167], [7.19, 3.138, 3.062], [7.664, 6.184, 4.277], [4.875, 3.45, 12.023], [9.565, 12.72, 12.076], [4.698, 5.277, 9.246], [11.878, 3.752, 7.831], [0.77, 3.132, 5.735], [8.584, 2.97, 13.783], [12.422, 0.965, 3.583], [6.211, 3.784, 6.516], [13.287, 0.273, 7.031], [8.651, 9.308, 12.911], [11.544, 11.934, 1.786], [0.394, 3.585, 1.883]], "Sb": [[2.377, 5.611, 13.934], [12.303, 13.382, 12.122], [0.576, 7.125, 5.568], [8.563, 4.453, 7.062], [13.531, 8.328, 11.251], [11.553, 9.279, 4.266], [2.002, 7.534, 9.855], [9.81, 1.598, 3.473], [1.542, 10.77, 7.338], [5.813, 5.643, 11.451], [12.004, 7.687, 8.893], [2.575, 9.14, 5.071], [7.761, 1.144, 9.55], [4.102, 1.103, 5.565], [4.954, 1.074, 8.808], [1.193, 0.367, 12.249], [5.307, 9.267, 1.193], [8.213, 8.171, 5.625], [8.309, 13.198, 0.304], [2.116, 5.01, 6.71]], "Se": [[0.832, 2.866, 11.822], [10.663, 7.339, 5.751], [9.298, 10.445, 7.965], [3.679, 11.395, 11.426], [0.33, 10.095, 0.03], [7.999, 6.956, 8.084], [6.203, 11.577, 6.364], [7.2, 11.899, 9.962], [3.975, 7.175, 12.57], [8.387, 3.705, 9.509], [11.659, 1.103, 10.215], [10.676, 12.189, 5.001], [5.514, 9.013, 9.475], [2.474, 7.349, 2.053], [7.369, 6.421, 0.726], [12.568, 7.404, 2.46], [6.699, 13.457, 3.101], [3.904, 1.814, 1.302], [1.581, 13.635, 9.715], [3.85, 11.457, 1.003], [13.234, 6.323, 12.864], [4.09, 4.765, 3.598], [9.798, 6.411, 11.642], [9.374, 9.344, 2.798], [6.223, 0.152, 12.945], [10.602, 4.024, 3.055], [12.817, 11.449, 9.529], [3.104, 12.951, 4.393]]}}, "structure_relaxed_by_dft": {"cubic_cell_side_angstrom": 13.952, "positions_angstrom": {"Ge": [[8.391, 0.318, 6.995], [5.736, 5.548, 5.179], [10.176, 10.638, 12.103], [0.993, 4.806, 8.979], [2.128, 3.037, 10.354], [10.618, 8.344, 1.098], [5.666, 7.041, 8.341], [4.913, 12.371, 8.744], [4.853, 11.909, 3.182], [13.392, 4.405, 3.751], [10.781, 4.01, 0.768], [5.722, 12.005, 12.186], [11.695, 10.38, 0.097], [13.617, 2.721, 7.52], [12.448, 4.969, 9.377], [0.379, 8.356, 7.67], [13.445, 12.47, 5.13], [12.608, 13.903, 1.432], [3.468, 10.343, 9.446], [4.671, 4.002, 0.416], [11.025, 10.042, 9.819], [0.488, 8.726, 1.7], [9.69, 6.234, 0.16], [1.51, 1.663, 2.628], [7.114, 10.767, 13.83], [7.086, 3.982, 1.144], [4.964, 2.551, 3.5], [6.42, 13.621, 5.673], [10.017, 12.45, 7.254], [4.129, 1.866, 11.313], [11.68, 4.571, 11.829], [11.993, 13.333, 8.443]], "S": [[9.795, 1.815, 5.989], [0.864, 10.246, 3.248], [5.572, 9.803, 3.573], [0.85, 13.763, 1.145], [11.777, 1.122, 13.702], [4.759, 7.274, 6.304], [7.16, 3.121, 3.262], [7.567, 6.409, 4.263], [5.626, 3.558, 12.218], [9.476, 12.74, 11.988], [4.981, 5.16, 9.303], [11.794, 4.271, 7.328], [0.761, 2.987, 5.396], [8.816, 2.903, 0.199], [12.32, 0.923, 3.416], [6.193, 3.827, 6.512], [13.34, 0.127, 6.847], [8.46, 9.314, 12.716], [11.394, 11.979, 1.692], [0.45, 3.622, 1.83]], "Sb": [[2.127, 5.351, 13.834], [12.629, 13.434, 12.027], [0.367, 6.981, 5.416], [8.671, 4.35, 6.83], [0.214, 8.208, 11.188], [11.591, 9.36, 4.28], [2.158, 7.217, 9.34], [9.864, 1.605, 3.453], [1.077, 10.788, 6.92], [5.838, 5.956, 11.49], [12.211, 7.73, 9.184], [2.315, 9.076, 4.879], [7.823, 1.071, 9.537], [4.117, 1.06, 5.673], [4.981, 1.195, 8.815], [1.506, 0.316, 12.186], [5.222, 9.299, 1.174], [8.158, 8.285, 5.768], [8.398, 13.142, 0.257], [2.059, 4.858, 6.451]], "Se": [[0.728, 2.849, 12.341], [10.672, 7.577, 5.915], [9.221, 10.522, 8.339], [3.456, 11.297, 11.754], [0.089, 10.207, 13.817], [8.076, 6.859, 8.041], [5.962, 11.53, 6.668], [6.884, 12.047, 10.121], [3.642, 7.016, 12.377], [8.663, 3.575, 9.275], [11.79, 1.058, 10.113], [10.871, 11.975, 5.093], [5.708, 9.004, 9.606], [2.327, 7.291, 1.781], [7.354, 6.354, 0.718], [12.522, 7.356, 2.285], [6.838, 13.238, 3.337], [3.952, 1.802, 1.393], [1.673, 0.78, 9.508], [3.847, 11.535, 1.085], [13.524, 6.21, 12.74], [4.084, 4.85, 3.609], [10.014, 6.395, 11.737], [9.361, 9.401, 2.878], [6.232, 0.208, 13.193], [10.524, 4.112, 3.365], [13.002, 11.398, 9.44], [3.071, 12.965, 4.373]]}}, "run_times": ["melt and quench on a learned NEP in LAMMPS, and an anneal on PET-MAD-S 1.6, 6 runs (100 atoms): 1,047 to 1,311 s each on 4 vCPUs (AMD EPYC).", "r²SCAN+rVV10 relaxation in VASP, 6 runs (100 atoms): 642 to 1,486 s each on 16 vCPUs (AMD EPYC, Intel Xeon).", "r²SCAN response to a field in VASP, 4 runs (100 atoms): 1,321 to 2,699 s each on 16 vCPUs (AMD EPYC, Intel Xeon).", "r²SCAN+rVV10 force constants in VASP, 4 runs (100 atoms): 485 to 1,225 s each on 16 vCPUs (AMD EPYC, Intel Xeon).", "r²SCAN+rVV10 elastic constants in VASP, 6 runs (100 atoms): 871 to 1,074 s each on 16 vCPUs (AMD EPYC).", "HSE06 levels in VASP, 4 runs (100 atoms): 182 to 209 s each on 16 vCPUs (AMD EPYC, Intel Xeon).", "r²SCAN optical spectrum in VASP, 4 runs (100 atoms): 527 to 717 s each on 16 vCPUs (AMD EPYC, Intel Xeon)."]}